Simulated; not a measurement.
{"formula": "Ca2FeSbO6", "space_group": "P2_1/c", "property": "magnetic ground state among collinear orders", "method": {"name": "r²SCAN+U (U = 2.5 eV on Fe)", "program": "dft", "known_error": "On oxides and halides with a U in our tests, it told rightly whether a magnet has a net moment or is an antiferromagnet in 158 of 184, missed measured ordered moments by 0.3 μB on average, and gave an order to 10 of 11 that really have none. Its competing phases and elements may have used one too. Put on one zero, their energies agreed within 0.13 meV per atom in nine of ten, but about one magnetic run in fifty ended in another state."}, "notes": ["The moments are spins alone, and a site's is that within a sphere whose radius is about 0.4 of its atom's shortest bond.", "A label such as O1 counts that element's sites, in the structure's order.", "The values with spin–orbit coupling rest on a further run, with no atom moved and the spins started along c. All the others leave it out.", "In our tests on oxides, the gap in r²SCAN with a U missed measured ones by 0.5 eV on average, and was about as often too wide as too narrow."], "caution": "Some of these results are doubtful; see the notes after them.", "structure": {"cell": {"a": 5.429, "b": 5.559, "c": 9.442, "beta": 124.93}, "sites": [["Ca", "4e", 0.2373, 0.0496, 0.7494], ["Fe", "2a", 0, 0, 0], ["Sb", "2d", 0.5, 0, 0.5], ["O", "4e", 0.1593, 0.2024, 0.4534], ["O", "4e", 0.2522, 0.7082, 0.4518], ["O", "4e", 0.3433, 0.0284, 0.2525]], "relaxed_in": "r²SCAN+U (U = 2.5 eV on Fe)", "starting_structure": "a calculated one from the Materials Project"}, "values": {"magnetic_order": "antiferromagnetic", "kind_of_order_is_decided_in_this_method": true, "net_moment_μB_per_formula_unit": 0.0, "site_moments_μB": {"Fe": [4.02, -4.02], "O1": [0.07, -0.07], "O2": [0.08, -0.08], "O3": [0.08, -0.08]}, "with_spin_orbit": {"sizes_of_spin_moments_μB": {"Fe": 4.02}}, "without_it_on_the_same_k_points": {"sizes_of_spin_moments_μB": {"Fe": 4.02}}, "list_of_orders": [{"order": "the ground state's order (spins opposed in all of the Fe–Fe pairs at 5.43 Å, half at 5.48 Å and all at 5.56 Å)", "energy_meV_per_magnetic_atom": -23}, {"order": "spins opposed in none of the Fe–Fe pairs at 5.43 Å, all at 5.48 Å and none at 5.56 Å", "energy_meV_per_magnetic_atom": -23}, {"order": "spins opposed in none of the Fe–Fe pairs at 5.43 Å, half at 5.48 Å and all at 5.56 Å", "energy_meV_per_magnetic_atom": -18.5}, {"order": "spins opposed in all of the Fe–Fe pairs at 5.43 Å, half at 5.48 Å and none at 5.56 Å", "energy_meV_per_magnetic_atom": -15.6}, {"order": "parallel spins", "energy_meV_per_magnetic_atom": 0}]}, "ground_state": {"method": "r²SCAN+U", "program": "dft", "energy_above_hull_meV_per_atom": 0}, "notes_on_the_results": {"notes": ["By their coarse meshes of k-points, the list's energies can be several meV off.", "Spins are opposed in all of the Fe–Fe pairs at 5.43 Å and in half at 5.48 Å. The spins form alternating (1 1 −1) layers, 3.9 Å apart.", "This is the lowest state found from nine collinear starts. The list's distances and energies, per Fe, are from rougher runs with fewer k-points, on the structure relaxed from parallel spins. With the full k-points, and relaxed only where that promised a gain, this state lies 23 meV per Fe below parallel spins. Relaxing this order promised next to no gain, so its structure is the one to which the parallel start relaxed. The list leaves out further states, from −11.4 up."]}}